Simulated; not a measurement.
{"formula": "Sc3Cu2Zn3", "space_group": "P-62m", "property": "plasma frequency and Fermi velocity", "method": {"name": "r²SCAN", "program": "The DFT code and BoltzTraP2 26.3.1", "known_error": "In our tests on 28 metals, its plasma frequencies missed the measured ones by 13% in the median and were mostly too high, most of all in the magnets Fe and FeSn, at 1.7 and 2.6 times the measured."}, "notes": ["BoltzTraP2 interpolated the bands from 140 irreducible k-points. The sums over the Fermi surface are at 300 K, without spin–orbit coupling. The plasma frequency is Drude's, unscreened. All electrons are taken to have one mean free path λ, which isn't calculated. Correlations that make electrons heavier are left out."], "values": {"plasma_frequency_eV": 4.17, "rms_fermi_velocity_1e5_m_per_s": 4.15, "resistivity_times_mean_free_path_1e-16_ohm_m2": 12.7, "lowest_plasma_frequency_eV": 2.73, "highest_plasma_frequency_eV": 6.1, "resistivity_times_mean_free_path_along_best_axis_1e-16_ohm_m2": 6.0, "resistivity_times_mean_free_path_along_worst_axis_1e-16_ohm_m2": 28.8}, "structure": {"cell": {"a": 6.692, "c": 3.537}, "sites": [["Sc", "3f", 0.4028, 0, 0], ["Cu", "2d", "1/3", "2/3", 0.5], ["Zn", "3g", 0.767, 0, 0.5]], "relaxed_in": "r²SCAN", "starting_structure": "a calculated one from the Alexandria database"}, "ground_state": {"method": "r²SCAN", "program": "dft", "energy_above_hull_meV_per_atom": 67, "magnetic_order": "none"}, "notes_on_the_results": {"notes": ["The plasma frequency is 2.73 eV in the ab plane and 6.10 along c, with a root mean square of 4.17. On their own k-mesh, these sums have 0.66 states per eV and atom at the Fermi level.", "The resistivity times λ is 28.8 × 10⁻¹⁶ Ω m² in the ab plane and 6.00 along c, with a harmonic mean of 12.7."]}, "run_times": {"this_property": ["r²SCAN single point with band energies, 2 runs (8 atoms, 396 k-points): 22 s (bands at 56 k-points) and 29 s (bands at 140 k-points) on 4 vCPUs (AMD EPYC).", "r²SCAN single point with band energies (8 atoms, 396 k-points, bands at 320 k-points): 20 s on 16 vCPUs (AMD EPYC).", "BoltzTraP2, band interpolation and Boltzmann transport, 2 runs (8 atoms, 6 bands): 6 s (56 irreducible k-points) and 6 s (140 irreducible k-points) on 4 vCPUs (AMD EPYC).", "Together these used 9.5 vCPU-minutes."]}}